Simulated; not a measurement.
{"formula": "AgScSnS3", "space_group": "Pnma", "property": "band gap", "method": {"name": "HSE06, without phonons or spin–orbit coupling, but for the values that name the coupling", "program": "dft", "known_error": "In our tests on 80 compounds of Cu or Ag, HSE06 missed the measured gap by 0.35 eV on average, and was usually too narrow."}, "notes": ["The change that spin–orbit coupling makes to the gap is from HSE06 made self-consistent with it."], "values": {"band_gap_eV": 2.03, "gap_type": "direct", "valence_top_at": "Γ", "conduction_bottom_at": "Γ", "least_direct_gap_eV": 2.03, "band_gap_with_spin_orbit_eV": 2.02, "least_direct_gap_with_spin_orbit_eV": 2.02}, "structure": {"cell": {"a": 12.917, "b": 3.841, "c": 10.905}, "sites": [["Ag", "4c", 0.0428, 0.25, 0.08], ["Sc", "4c", 0.4908, 0.25, 0.855], ["Sn", "4c", 0.267, 0.25, 0.4561], ["S", "4c", 0.1042, 0.25, 0.8541], ["S", "4c", 0.1307, 0.25, 0.2806], ["S", "4c", 0.3938, 0.25, 0.0589]], "relaxed_in": "r²SCAN", "starting_structure": "a calculated one from the Open Quantum Materials Database"}, "ground_state": {"method": "r²SCAN", "program": "dft", "energy_above_hull_meV_per_atom": 71, "band_gap_eV": 1.56, "band_gap_with_spin_orbit_eV": 1.55, "magnetic_order": "none"}, "run_times": {"this_property": ["HSE06 single point with band energies (24 atoms, 24 k-points, bands at 6 k-points): 47 s on 32 vCPUs (Intel Xeon).", "HSE06 single point (24 atoms, 10 k-points): 28 s on 16 vCPUs (Intel Xeon).", "HSE06+SOC single point (24 atoms, 10 k-points): 2.4 min on 32 vCPUs (Intel Xeon).", "Together these used 1.8 vCPU-hours."]}}